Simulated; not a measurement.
{"series": "RuO(Me-amd)* → RuO* + Me-amd* (Me-amd is N,N'-dimethylacetamidinate, C4H9N2), on the clean faces of conductors", "what_changes": "the face", "about": "These values are gathered from the members' own records, and the series may have further members that aren't given here. A pair of members is compared in the methods that have both. The methods disagree on it if two put it in opposite orders, each by more than any stated margin, and it's otherwise too close to tell if one is within that margin. Signs are counted likewise. A percentage is null where the mean size is within the margin. Agreement between methods doesn't show that they're right.", "quantities": [{"quantity": "the reaction's energy, in eV", "methods_and_checks": ["Plane-wave PAW DFT. rev-vdW-DF2 made the structures and vibrations, from starts that learned potentials proposed, and r²SCAN+rVV10, optB88-vdW and RPBE are single points on those structures. optB88-vdW is close kin to rev-vdW-DF2, so their agreement shows little, and RPBE has no dispersion, so it binds large fragments too weakly. A star marks what is adsorbed. Each fragment is alone in its cell on a clean face, where a film that grows is crowded and rough. Energies are electronic, with no zero-point energy unless they say so. Against 9 binding energies of H, O and small molecules on Ru, Rh and Ir, derived from measurements, the mean absolute error was 0.33 eV (29% of the mean size) in rev-vdW-DF2, 0.49 (43%) in r²SCAN+rVV10, 0.33 (29%) in optB88-vdW and 0.29 (25%) in RPBE. In rev-vdW-DF2, all of them were too strong. RPBE's error is mostly that of NH₃ and two alkanes, which it binds too weakly or not at all. In rev-vdW-DF2, 7 differences between them of over 0.2 eV (0.61 on average) were 25% off, and 100% had the right sign. So rev-vdW-DF2 missed our pass mark (0.2 eV and 25%, with differences under 50% off and 85% right in sign). Trends between faces are barely tested. No measured case had a halogen, a precursor or a large ligand, or was on Mo or a compound. In all 26 whole reactions that were checked against tabulated enthalpies (of metal halides, carbonyls and RuO₄), all four methods put the way from the gaseous precursor to the film too far uphill, by a mean 1.6 to 1.9 eV a molecule (47% to 57% of the mean size). Their spread doesn't show this error, and how it's shared among the steps is unknown."], "members": [{"member": "Ru(0001)", "rev-vdW-DF2": 0.13, "r²SCAN+rVV10": 0.19, "optB88-vdW": 0.08, "RPBE": -0.38}, {"member": "Ru(10-11)", "rev-vdW-DF2": -0.02, "r²SCAN+rVV10": -0.05, "optB88-vdW": -0.01, "RPBE": -0.2}, {"member": "Ru(10-15)", "rev-vdW-DF2": -0.33, "r²SCAN+rVV10": -0.43, "optB88-vdW": -0.38, "RPBE": -0.78}], "agreement": {"margin": 0.05, "all methods but RPBE": {"on_each_member's_sign": {"agree": 2, "disagree": 0, "too_close_to_tell": 1}, "on_each_pair's_order": {"agree": 3, "disagree": 0}}, "all methods": {"on_each_member's_sign": {"agree": 1, "disagree": 1, "too_close_to_tell": 1}, "on_each_pair's_order": {"agree": 2, "disagree": 1}}, "r²SCAN+rVV10 against rev-vdW-DF2": {"on_each_member's_sign": {"agree": 2, "disagree": 0, "too_close_to_tell": 1}, "on_each_pair's_order": {"agree": 3, "disagree": 0}, "mean_difference": -0.0233, "mean_absolute_difference_as_percent_of_the_mean_size": 39.6, "mean_absolute_difference_in_changes_between_members_as_percent_of_their_mean_size": 34.8}, "optB88-vdW against rev-vdW-DF2": {"on_each_member's_sign": {"agree": 2, "disagree": 0, "too_close_to_tell": 1}, "on_each_pair's_order": {"agree": 3, "disagree": 0}, "mean_difference": -0.03, "mean_absolute_difference_as_percent_of_the_mean_size": 22.9, "mean_absolute_difference_in_changes_between_members_as_percent_of_their_mean_size": 13.0}, "RPBE against rev-vdW-DF2": {"on_each_member's_sign": {"agree": 1, "disagree": 1, "too_close_to_tell": 1}, "on_each_pair's_order": {"agree": 2, "disagree": 1}, "mean_difference": -0.38, "mean_absolute_difference_as_percent_of_the_mean_size": 237.5, "mean_absolute_difference_in_changes_between_members_as_percent_of_their_mean_size": 71.7}}}, {"quantity": "the barrier, as the rise from the reactants to the highest of them, the top and the products, in eV", "methods_and_checks": ["Plane-wave PAW DFT. rev-vdW-DF2 made the structures and vibrations, from starts that learned potentials proposed, and r²SCAN+rVV10, optB88-vdW and RPBE are single points on those structures. optB88-vdW is close kin to rev-vdW-DF2, so their agreement shows little, and RPBE has no dispersion, so it binds large fragments too weakly. A star marks what is adsorbed. Each fragment is alone in its cell on a clean face, where a film that grows is crowded and rough. Energies are electronic, with no zero-point energy unless they say so. Against 15 barriers of small molecules on Ru, Rh, Ir and NiAl, derived from measurements (three are those of functionals that match molecular beams, one of them RPBE), the mean absolute error was 0.41 eV (46% of the mean size) in rev-vdW-DF2, 0.50 (55%) in r²SCAN+rVV10, 0.35 (39%) in optB88-vdW and 0.16 (18%) in RPBE. On average rev-vdW-DF2 put the 7 from the gas 0.56 eV (77%) too low, the 5 splittings on the surface 0.29 eV (31%) too low and the 3 recombinations 0.28 eV (22%) too high. In rev-vdW-DF2, 29 differences between them of over 0.2 eV (0.87 on average) were 58% off, and 86% had the right sign. So rev-vdW-DF2 missed our pass mark (0.2 eV and 25%, with differences under 50% off and 85% right in sign). RPBE met it. Trends between faces are barely tested. No measured case had a halogen, a precursor or a large ligand, or was on Mo or a silicide. In all 26 whole reactions that were checked against tabulated enthalpies (of metal halides, carbonyls and RuO₄), all four methods put the way from the gaseous precursor to the film too far uphill, by a mean 1.6 to 1.9 eV a molecule (47% to 57% of the mean size). Their spread doesn't show this error, and how it's shared among the steps is unknown."], "members": [{"member": "Ru(0001)", "rev-vdW-DF2": 0.52, "r²SCAN+rVV10": 0.61, "optB88-vdW": 0.42, "RPBE": 0.07}, {"member": "Ru(10-11)", "rev-vdW-DF2": 0.59, "r²SCAN+rVV10": 0.65, "optB88-vdW": 0.47, "RPBE": 0.02}, {"member": "Ru(10-15)", "rev-vdW-DF2": 0.77, "r²SCAN+rVV10": 0.82, "optB88-vdW": 0.77, "RPBE": 0.76}], "agreement": {"margin": 0.05, "all methods but RPBE": {"on_each_member's_sign": {"agree": 3, "disagree": 0}, "on_each_pair's_order": {"agree": 2, "disagree": 0, "too_close_to_tell": 1}}, "all methods": {"on_each_member's_sign": {"agree": 2, "disagree": 0, "too_close_to_tell": 1}, "on_each_pair's_order": {"agree": 2, "disagree": 0, "too_close_to_tell": 1}}, "r²SCAN+rVV10 against rev-vdW-DF2": {"on_each_member's_sign": {"agree": 3, "disagree": 0}, "on_each_pair's_order": {"agree": 2, "disagree": 0, "too_close_to_tell": 1}, "mean_difference": 0.0667, "mean_absolute_difference_as_percent_of_the_mean_size": 10.6, "mean_absolute_difference_in_changes_between_members_as_percent_of_their_mean_size": 16.0}, "optB88-vdW against rev-vdW-DF2": {"on_each_member's_sign": {"agree": 3, "disagree": 0}, "on_each_pair's_order": {"agree": 2, "disagree": 0, "too_close_to_tell": 1}, "mean_difference": -0.0733, "mean_absolute_difference_as_percent_of_the_mean_size": 11.7, "mean_absolute_difference_in_changes_between_members_as_percent_of_their_mean_size": 48.0}, "RPBE against rev-vdW-DF2": {"on_each_member's_sign": {"agree": 2, "disagree": 0, "too_close_to_tell": 1}, "on_each_pair's_order": {"agree": 2, "disagree": 0, "too_close_to_tell": 1}, "mean_difference": -0.343, "mean_absolute_difference_as_percent_of_the_mean_size": 54.8, "mean_absolute_difference_in_changes_between_members_as_percent_of_their_mean_size": 224.0}}}]}